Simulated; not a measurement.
{"formula": "Ca2PtGa6", "space_group": "P-3m1", "property": "electric field gradients and quadrupole couplings", "method": {"name": "r²SCAN", "program": "dft", "known_error": "These runs use's own PAW data, which differ from the ground state's."}, "notes": ["The gradients are for atoms at rest. Vzz is the tensor's principal value of largest size. A coupling is the size of eQVzz/h, for the isotope's tabulated quadrupole moment Q (Stone, IAEA, INDC(NDS)-0833, 2021).", "Spin–orbit coupling is left out, which can move the gradients at and beside Pt. In our tests it moved some heavy elements' by next to nothing, and Bi's in Bi₂Se₃ by over half.", "We haven't compared a gradient at Pt with measurement, so the known error doesn't cover it."], "caution": "Some of these results are doubtful; see the notes after them.", "values": {"sites": {"Ca": {"Vzz_1e21_V_per_m2": 1.48, "asymmetry": 0.0, "isotope": "43Ca", "quadrupole_coupling_size_MHz": 1.46, "highest_NQR_line_MHz": 0.312}, "Pt": {"Vzz_1e21_V_per_m2": -8.77, "asymmetry": 0.0, "Vzz_axis": "along c"}, "Ga": {"Vzz_1e21_V_per_m2": -5.64, "asymmetry": 0.33, "isotope": "69Ga", "quadrupole_coupling_size_MHz": 23.3, "highest_NQR_line_MHz": 11.9}}}, "structure": {"cell": {"a": 5.722, "c": 5.989}, "sites": [["Ca", "2d", "1/3", "2/3", 0.128], ["Pt", "1a", 0, 0, 0], ["Ga", "6i", 0.1722, 0.8278, 0.6684]], "relaxed_in": "r²SCAN", "starting_structure": "a calculated one from the Alexandria database"}, "ground_state": {"method": "r²SCAN", "program": "dft", "energy_above_hull_meV_per_atom": 63, "magnetic_order": "none"}, "notes_on_the_results": {"notes": ["By Löwdin's projections in the DFT code, Pt's d orbitals hold 8.97 electrons, and dxy + dx²−y² − (dxz + dyz)/2 − dz² is +0.07, with z along the axis of Vzz. These counts move charge from anions to cations, so they compare only between sites with like neighbours, and to about 0.03 electron. A positive imbalance makes Vzz more positive, but uneven p orbitals, which aren't counted, often outweigh it.", "The gradient at Pt is what is left of large parts that cancel.", "At Ca and Ga, a coarser mesh of k-points may change the gradient by up to a quarter, or by 0.04 × 10²¹ V/m² where it is small."]}, "run_times": {"this_property": ["r²SCAN single point with electric field gradients (9 atoms, 14×14×14 k-mesh): 42 s on 4 vCPUs (Intel Xeon).", "r²SCAN single point with electric field gradients on a coarser k-mesh as a check (9 atoms, 1,152 k-points): 62 s on 4 vCPUs (Intel Xeon).", "r²SCAN single point (9 atoms, 675 k-points): 25 s on 4 vCPUs (AMD EPYC).", "Together these used 8.6 vCPU-minutes."]}}